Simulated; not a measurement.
{"layers_of": "CH", "formula": "CH", "series": "Only the coverage changes.", "face": "δ-Ni₂Si(100)", "about": "Part of a network of reactions for the thermal atomic layer deposition of Ni2Si on itself. The slab was cut from the crystal at rev-vdW-DF2's lattice (a = 5.016, b = 3.715, c = 7.040 Å), and is 6.9 Å thick, with its lowest 44% of atoms held and Ni outermost. In rev-vdW-DF2 it had the lowest surface energy, by only 1 to 3%, of 57 endings of 9 low-index faces that aren't polar, each in its smallest cell, at chemical potentials midway between those of the film's equilibria with its two neighbouring solids. In rev-vdW-DF2's tests of this slab with Cl, CO and an adatom, a finer k-mesh than the energies' moved an energy of adsorption by up to 0.007 eV (0.5%), a wider cell (where the site was the same) by 0.009 eV (0.7%), and more held layers by 0.07 eV (5.0%), where the percentages are of those energies' mean size. The film is taken to be this form of the crystal, though it may grow in another, or be amorphous.", "method": "Plane-wave PAW DFT in our DFT code. rev-vdW-DF2 made the structures and vibrations, from starts that learned potentials proposed, and r²SCAN+rVV10, optB88-vdW and RPBE are single points on those structures. optB88-vdW is close kin to rev-vdW-DF2, so their agreement shows little. RPBE has no dispersion, so it binds large fragments too weakly, to the slab and to each other. A star marks what is adsorbed. Energies are electronic, with no zero-point energy unless they say so. PET-MAD ran with D3 dispersion. The slab is Ni48Si24, with its lowest 32 atoms held, in a cell of 1.05 nm² by 22.5 Å, with a dipole correction. Its k-mesh is 2×2 shifted for structures and 3×3 for energies, which are extrapolated from a Gaussian smearing of 0.2 eV. Each energy had a search for lower electronic states. rev-vdW-DF2's also tested for a magnet, and the other methods have spin only where it found one. Each layer is the lowest that was found with every copy whole and touching the slab, and with no atom of the slab over about 1.8 Å from its site. It has to repeat with the cell, so an order that doesn't fit is missed. Copies may not come within bonding distance, of about 1.25 single bonds, except by metal, Si or B atoms, or as bare P. Nothing here tests a layer against breaking up, or against a compound of the film.", "known_errors": ["Against 9 binding energies of H, O and small molecules on Ru, Rh and Ir, derived from measurements, the mean absolute error was 0.33 eV (29% of the mean size) in rev-vdW-DF2, 0.49 (43%) in r²SCAN+rVV10, 0.33 (29%) in optB88-vdW and 0.29 (25%) in RPBE. In rev-vdW-DF2, all of them were too strong. RPBE's error is mostly that of NH₃ and two alkanes, which it binds too weakly or not at all. In rev-vdW-DF2, 7 differences between them of over 0.2 eV (0.61 on average) were 25% off, and 100% had the right sign. So rev-vdW-DF2 missed our pass mark (0.2 eV and 25%, with differences under 50% off and 85% right in sign). Trends between faces are barely tested. No measured case had a halogen, a precursor or a large ligand, or was on Mo or a compound.", "Against the 7 densest layers seen in vacuum on Ru and Rh, the mean absolute error was 0.10 of a layer (17% of the mean size) in rev-vdW-DF2, 0.14 (23%) in r²SCAN+rVV10, 0.10 (17%) in optB88-vdW and 0.08 (14%) in RPBE. Ours end where one more molecule binds by under 30 kT, partly at assumed temperatures, and Cl's and Br's were 56% and 31% too dense in rev-vdW-DF2, though slow sticking may limit the measured ones. Against 2 measured falls of binding with coverage on Ru, the mean absolute error was 0.18 eV (41% of the mean size) in rev-vdW-DF2, 0.15 (34%) in r²SCAN+rVV10, 0.18 (40%) in optB88-vdW and 0.07 (16%) in RPBE. So rev-vdW-DF2 met our pass mark (20% in the layers, and 0.2 eV and 50% in the falls). No measured case was of a large ligand, or on Mo or a compound.", "For 42 random fragments and faces, a search twice as long from another seed differed by 0.010 eV a copy on average over 216 counts (4% of their mean change with coverage), and 0.24 at worst, where no atom of the slab had moved by over 0.8 Å. Where one had, it was 0.037 eV a copy on average over 69 counts (11% of their mean change with coverage), and 0.23 at worst.", "In 54 random cases with no spin in the narrower cells, VASP's r²SCAN+rVV10 gave the changes in a copy's mean energy with coverage within 0.011 eV of this program's on average (2.4% of their mean size), and 0.05 eV at worst."], "search": "At each count the learned potential PET-MAD began 64 to 96 relaxations, of ordered and random arrangements and of changes to the lowest. Another learned potential also ranked the lowest, with short anneals. DFT relaxed up to 4 of each count, and a lower one may exist.", "reaction": "CH4(g) → CH* + 1.5 H2(g)", "how_to_read": "A further copy's energy is the mean for those added since the row before. Structures have z from the clean slab's highest atom. Distances between copies leave out H. Only the last listed copy vibrates, with everything else still, and it needn't be a typical one.", "clean_face_in_rev-vdW-DF2": {"sides_Å": [[10.24, 0.0], [-0.55, 10.22]], "repeats_of_its_smallest_cell": 4, "work_function_eV": 4.95, "highest_atoms_Å": "Ni 7.19 0.84 -2.36; Ni 4.50 3.40 -2.36; Ni 9.34 8.51 -2.36; Ni 1.80 5.95 -2.36; Ni 5.19 6.83 -1.86; Ni 2.49 9.38 -1.86; Ni 7.89 4.27 -1.86; Ni 0.35 1.72 -1.85; Ni 6.86 8.59 -1.33; Ni 4.71 0.92 -1.33; Ni 9.55 6.03 -1.33; Ni 2.01 3.48 -1.33; Si 8.38 10.20 -0.63; Si 6.24 2.53 -0.63; Si 0.85 7.64 -0.63; Si 3.54 5.09 -0.63; Si 4.67 8.98 -0.65; Si 2.52 1.31 -0.65; Si 7.36 6.42 -0.64; Si -0.17 3.87 -0.65; Ni 3.08 7.30 -0.69; Ni 0.39 9.86 -0.69; Ni 5.78 4.75 -0.69; Ni 8.47 2.20 -0.69; Ni 6.74 0.36 0.00; Ni 4.04 2.91 0.00; Ni 8.88 8.02 0.00; Ni 1.34 5.47 0.00"}, "layers": [{"copies": 1, "per_nm²": 1.0, "each_further_copy_eV": {"rev-vdW-DF2": 1.55, "r²SCAN+rVV10": 1.61, "optB88-vdW": 1.56, "RPBE": 1.99, "range": "0.44 eV, 26% of their mean size (0.06 eV without RPBE)", "signs": "agree"}, "in_rev-vdW-DF2": {"copies_by_their_bonds": {"C to 3 Ni and 1 Si": 1}, "bonds_to_the_slab_Å": {"C–Ni": "1.95 to 2.04", "C–Si": "1.89"}, "mean_bader_charge_e": -1.05, "work_function_eV": 4.85, "largest_move_of_a_slab_atom_Å": 0.66, "the_last_copy's_wavenumbers_cm-1": "400 516 534 836 867 2980", "structure_Å": "C 7.37 3.73 0.05; H 7.79 4.17 0.97"}}, {"copies": 4, "per_nm²": 3.8, "each_further_copy_eV": {"rev-vdW-DF2": 1.81, "r²SCAN+rVV10": 1.82, "optB88-vdW": 1.88, "RPBE": 2.27, "range": "0.46 eV, 24% of their mean size (0.07 eV without RPBE)", "signs": "agree"}, "mean_of_all_copies_eV": {"rev-vdW-DF2": 1.74, "r²SCAN+rVV10": 1.77, "optB88-vdW": 1.8, "RPBE": 2.2}, "in_rev-vdW-DF2": {"copies_by_their_bonds": {"C to 3 Ni and 1 Si": 4}, "bonds_to_the_slab_Å": {"C–Ni": "1.89 to 2.18", "C–Si": "1.87 to 1.89"}, "to_the_nearest_other_copy_Å": "4.74", "mean_bader_charge_e": -1.05, "work_function_eV": 4.51, "largest_move_of_a_slab_atom_Å": 0.49, "the_last_copy's_wavenumbers_cm-1": "265 473 520 587 607 2957", "structure_Å": "C 1.99 8.85 0.04; H 2.38 9.26 0.97; C 2.70 4.20 0.63; H 2.53 4.02 1.71; C 7.38 3.74 0.04; H 7.77 4.15 0.97; C 7.54 9.31 0.63; H 7.37 9.13 1.71"}}, {"copies": 6, "per_nm²": 5.7, "each_further_copy_eV": {"rev-vdW-DF2": 2.07, "r²SCAN+rVV10": 2.15, "optB88-vdW": 2.11, "RPBE": 2.53, "range": "0.46 eV, 21% of their mean size (0.08 eV without RPBE)", "signs": "agree"}, "mean_of_all_copies_eV": {"rev-vdW-DF2": 1.85, "r²SCAN+rVV10": 1.89, "optB88-vdW": 1.9, "RPBE": 2.31}, "in_rev-vdW-DF2": {"copies_by_their_bonds": {"C to 3 Ni and 1 Si": 6}, "bonds_to_the_slab_Å": {"C–Ni": "1.91 to 2.28", "C–Si": "1.84 to 1.86"}, "to_the_nearest_other_copy_Å": "3.29 to 3.72", "mean_bader_charge_e": -1.11, "work_function_eV": 4.39, "largest_move_of_a_slab_atom_Å": 0.75, "the_last_copy's_wavenumbers_cm-1": "395 508 562 850 879 2998", "structure_Å": "C 7.61 9.32 0.65; H 7.39 9.16 1.71; C 2.48 4.00 0.84; H 2.16 3.59 1.81; C 2.03 8.84 -0.03; H 2.37 9.23 0.94; C 4.66 6.29 -0.06; H 5.03 6.65 0.91; C -0.20 6.50 0.76; H -0.64 6.16 1.72; C 7.33 3.76 0.05; H 7.79 4.22 0.94"}}, {"copies": 8, "per_nm²": 7.6, "each_further_copy_eV": {"rev-vdW-DF2": 2.17, "r²SCAN+rVV10": 2.23, "optB88-vdW": 2.25, "RPBE": 2.61, "range": "0.44 eV, 19% of their mean size (0.08 eV without RPBE)", "signs": "agree"}, "mean_of_all_copies_eV": {"rev-vdW-DF2": 1.93, "r²SCAN+rVV10": 1.98, "optB88-vdW": 1.99, "RPBE": 2.38}, "in_rev-vdW-DF2": {"copies_by_their_bonds": {"C to 3 Ni and 1 Si": 8}, "bonds_to_the_slab_Å": {"C–Ni": "1.93 to 2.18", "C–Si": "1.83 to 1.84"}, "to_the_nearest_other_copy_Å": "3.31 to 3.32", "mean_bader_charge_e": -1.14, "work_function_eV": 4.24, "largest_move_of_a_slab_atom_Å": 0.4, "the_last_copy's_wavenumbers_cm-1": "432 503 584 801 835 3018", "structure_Å": "C 2.47 3.96 0.80; H 2.08 3.55 1.73; C 1.99 8.85 -0.02; H 2.37 9.25 0.93; C 4.68 6.30 -0.02; H 5.07 6.70 0.93; C -0.22 6.52 0.80; H -0.61 6.10 1.73; C 7.32 9.07 0.79; H 6.93 8.66 1.73; C 5.17 1.41 0.80; H 4.78 0.99 1.73; C 7.38 3.74 -0.02; H 7.77 4.14 0.93; C 10.08 1.18 -0.02; H 10.46 1.59 0.93"}}, {"copies": 10, "per_nm²": 9.6, "mean_of_all_copies_eV": {"rev-vdW-DF2": 2.06, "r²SCAN+rVV10": 2.13, "optB88-vdW": 2.11, "RPBE": 2.52}, "in_rev-vdW-DF2": {"copies_by_their_bonds": {"C to 3 Ni and 1 Si": 6, "C to 2 Ni and 1 Si": 2, "C to 4 Ni and 1 Si": 1, "C to 2 Ni and 2 Si": 1}, "bonds_to_the_slab_Å": {"C–Ni": "1.85 to 2.20", "C–Si": "1.79 to 2.04"}, "to_the_nearest_other_copy_Å": "2.72 to 3.47", "mean_bader_charge_e": -1.03, "work_function_eV": 4.07, "largest_move_of_a_slab_atom_Å": 1.56, "the_last_copy_is_bonded": "C to 2 Ni and 1 Si", "the_last_copy's_wavenumbers_cm-1": "297 523 701 767 960 3035", "structure_Å": "C 5.09 8.14 -0.03; H 5.09 7.74 0.99; C 5.36 2.97 0.42; H 5.73 2.89 1.48; C 8.18 0.62 0.57; H 8.70 0.67 1.54; C 3.49 5.88 0.65; H 3.92 6.26 1.59; C 7.56 7.47 0.90; H 7.37 7.23 1.96; C 8.73 4.17 -0.09; H 8.26 4.37 0.88; C 2.14 9.11 -0.18; H 2.41 9.46 0.83; C 1.56 3.75 1.08; H 1.34 3.83 2.15; C 0.02 6.66 0.65; H -0.26 6.27 1.63; C 0.93 1.01 0.20; H 0.26 1.02 1.07"}}], "denser_layers": "With 11 copies PET-MAD's relaxations left no such layer: two copies came within bonding distance (24 starts); one of the slab's atoms left its site (8 starts). DFT didn't try that count. So the last row is where the search ended, and a real layer may saturate before or after it.", "lower_structures": ["In rev-vdW-DF2, with 10 in the cell, a start in which one of the slab's atoms left its site ended 0.70 eV a cell lower, so that layer is at best metastable."], "whether_the_methods_agree_on_further_copies": {"margin_eV": 0.05, "on_each_member's_sign": {"agree": 4, "disagree": 0}, "on_each_pair's_order": {"agree": 6, "disagree": 0}}, "doubts": ["Some of these results are doubtful; see the notes after them."], "notes_on_the_results": {"doubts": ["With 10 in the cell, atoms of the slab move by up to 1.6 Å, which the listed structures don't show. So those energies include a lifting of atoms or a rebuilding of the face, which wasn't searched for itself. They can lie several eV a cell above the lowest, so no further copy's energy is listed between such a row and the next."]}, "run_times": ["a search for a fragment's layers with the learned potential PET-MAD (96 atoms): 1,189 s on 16 vCPUs (AMD EPYC).", "anneals by molecular dynamics, and relaxations with a learned potential, and not DFT, 5 runs (74 to 92 atoms): 98 to 155 s each on one shared H100.", "relaxations with a learned potential, and not DFT, 5 runs (74 to 92 atoms): 1 to 2 s each on one shared H100.", "rev-vdW-DF2 relaxation of a slab in our DFT code, 20 runs (72 to 92 atoms): 23 to 216 s each on 16 vCPUs (AMD EPYC).", "rev-vdW-DF2 single point on a slab in our DFT code, with a search for lower electronic states, 7 runs (72 to 92 atoms): 21 to 311 s each on 16 vCPUs (AMD EPYC).", "r²SCAN+rVV10 single point on a slab in our DFT code, with a search for lower electronic states, 6 runs (72 to 92 atoms): 89 to 206 s each on 16 vCPUs (AMD EPYC).", "optB88-vdW single point on a slab in our DFT code, with a search for lower electronic states, 6 runs (72 to 92 atoms): 32 to 69 s each on 16 vCPUs (AMD EPYC).", "RPBE single point on a slab in our DFT code, with a search for lower electronic states, 6 runs (72 to 92 atoms): 26 to 56 s each on 16 vCPUs (AMD EPYC).", "rev-vdW-DF2 force constants of an adsorbate by finite differences in our DFT code, 5 runs (74 to 92 atoms): 158 to 251 s each on 16 vCPUs (AMD EPYC)."]}